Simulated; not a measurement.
{"formula": "Mg3In", "space_group": "P6_3/mmc", "property": "electric field gradients and quadrupole couplings", "method": {"name": "r²SCAN", "program": "dft", "known_error": "In our tests on 74 crystals, 83 quadrupole couplings of various elements lay typically 10% from the measured ones, and within 25% four times in five, though small ones can be far off."}, "notes": ["The gradients are for atoms at rest. Vzz is the tensor's principal value of largest size. A coupling is the size of eQVzz/h, for the isotope's tabulated quadrupole moment Q (Stone, IAEA, INDC(NDS)-0833, 2021).", "Spin–orbit coupling is left out, which can move the gradients at and beside In. In our tests it moved some heavy elements' by next to nothing, and Bi's in Bi₂Se₃ by over half."], "caution": "Some of these results are doubtful; see the notes after them.", "structure": {"cell": {"a": 6.301, "c": 5.173}, "sites": [["Mg", "6h", 0.833, 0.666, 0.25], ["In", "2c", "1/3", "2/3", 0.25]], "relaxed_in": "r²SCAN", "starting_structure": "a calculated one from the Materials Project"}, "values": {"sites": {"Mg": {"Vzz_1e21_V_per_m2": -0.25, "asymmetry": 0.66, "isotope": "25Mg", "quadrupole_coupling_size_MHz": 1.23, "highest_NQR_line_MHz": 0.344}, "In": {"Vzz_1e21_V_per_m2": 0.56, "asymmetry": 0.0, "Vzz_axis": "along c", "isotope": "115In", "quadrupole_coupling_size_MHz": 10.5, "highest_NQR_line_MHz": 1.75}}}, "ground_state": {"method": "r²SCAN", "program": "dft", "energy_above_hull_meV_per_atom": 0, "magnetic_order": "none"}, "notes_on_the_results": {"notes": ["By Löwdin's projections, In's p orbital along the axis of Vzz holds 1.22 electrons, and the two across it 1.21 each on average. These counts move charge from anions to cations, so they compare only between sites with like neighbours, and to about 0.03 electron. In our tests an imbalance of under 0.2 electron followed the gradient poorly.", "At Mg, a coarser mesh of k-points may change the gradient by up to a quarter, or by 0.04 × 10²¹ V/m² where it is small."]}, "run_times": {"this_property": ["r²SCAN single point with electric field gradients (8 atoms, 2,704 k-points): 7 s on 16 vCPUs (AMD EPYC).", "r²SCAN single point with electric field gradients (8 atoms, 1,200 k-points): 12 s on 4 vCPUs (AMD EPYC).", "r²SCAN single point (8 atoms, 640 k-points): 11 s on 4 vCPUs (AMD EPYC).", "Together these used 3.4 vCPU-minutes."]}}